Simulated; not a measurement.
{"formula": "CaAu6In2", "space_group": "C2/m", "property": "Bader charges", "method": {"name": "r²SCAN, with Bader's analysis of the density", "program": "our DFT code", "known_error": "In our tests on over 100 crystals, our DFT code's and VASP's mean charges of an element differed by 0.01 e in the median, and by about 0.3 e at most, in perchlorates, where our DFT code's match a calculation with all the electrons."}, "notes": ["Sites are numbered by element in the order of the structure's list, and are given only where an element's atoms differ by 0.05 e or more.", "A Bader charge is not an oxidation state: in a salt it's usually smaller, and in an alloy it also counts how the atoms share the space.", "Our own script averages the atoms' charges, and gives any maximum of the density on a bond between two like atoms of a non-metal or metalloid to those atoms.", "Electrons between the atoms, as in an electride, count as an atom's unless the density has a maximum there.", "The values leave out spin–orbit coupling."], "structure": {"cell": {"a": 5.354, "b": 14.719, "c": 5.155, "beta": 119.8}, "sites": [["Ca", "2a", 0, 0, 0], ["Au", "4i", 0.3467, 0, 0.6743], ["Au", "8j", 0.1432, 0.3285, 0.8226], ["In", "4h", 0, 0.1577, 0.5]], "relaxed_in": "r²SCAN", "starting_structure": "a calculated one from the Alexandria database"}, "values": {"mean_charges_e": {"Ca": 1.4, "Au": -0.49, "In": 0.77}, "charges_of_unlike_sites_e": {"Au1": -0.59, "Au2": -0.44}, "mean_basin_volumes_Å3": {"Ca": 12.1, "Au": 21.7, "In": 17.0}}, "ground_state": {"method": "r²SCAN", "program": "our DFT code", "energy_above_hull_meV_per_atom": 74, "magnetic_order": "none"}, "run_times": {"this_property": ["Our DFT code, r²SCAN single point with Bader charges (9 atoms, 540 k-points): 11 s on 16 vCPUs (AMD EPYC)."]}}